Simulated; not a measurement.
{"formula": "Mg2Ag6Sn", "space_group": "C2/m", "property": "electric field gradients and quadrupole couplings", "method": {"name": "r²SCAN", "program": "dft", "known_error": "In our tests on 74 crystals, 83 quadrupole couplings of various elements lay typically 10% from the measured ones, and within 25% four times in five, though small ones can be far off."}, "notes": ["The gradients are for atoms at rest. Vzz is the tensor's principal value of largest size. A coupling is the size of eQVzz/h, for the isotope's tabulated quadrupole moment Q (Stone, IAEA, INDC(NDS)-0833, 2021). A site's number counts its element's sites in the structure's order.", "Spin–orbit coupling is left out, which can move the gradients at and beside Sn. In our tests it moved some heavy elements' by next to nothing, and Bi's in Bi₂Se₃ by over half.", "The remaining notes are on the crystal's structure and ground state.", "r²SCAN puts grey tin, the reference for Sn, about 0.1 eV per atom too far below white tin, the metal (against the real difference in Mehl et al., arXiv:2010.07168). So a metal's formation energy can be about 0.1 eV too high for each Sn atom, as our fit to measured intermetallics also finds, with a wide scatter. That changes its energy above the hull only where elemental Sn is a competing phase."], "caution": "Some of these results are doubtful; see the notes after them.", "structure": {"cell": {"a": 9.121, "b": 4.266, "c": 8.843, "beta": 107.62}, "sites": [["Mg", "4i", 0.3279, 0, 0.7626], ["Ag", "4i", 0.0008, 0, 0.3386], ["Ag", "4i", 0.3335, 0, 0.1181], ["Ag", "4i", 0.3347, 0, 0.4456], ["Sn", "2a", 0, 0, 0]], "relaxed_in": "r²SCAN", "starting_structure": "a calculated one from the Alexandria database"}, "values": {"sites": {"Mg": {"Vzz_1e21_V_per_m2": 0.21, "asymmetry": 0.23, "Vzz_axis": "towards a neighbouring Ag", "isotope": "25Mg", "quadrupole_coupling_size_MHz": 0.995, "highest_NQR_line_MHz": 0.295}, "Ag1": {"Vzz_1e21_V_per_m2": 2.15, "asymmetry": 0.24}, "Ag2": {"Vzz_1e21_V_per_m2": -1.33, "asymmetry": 0.67}, "Ag3": {"Vzz_1e21_V_per_m2": 2.43, "asymmetry": 0.57}, "Sn": {"Vzz_1e21_V_per_m2": 6.86, "asymmetry": 0.44}}}, "ground_state": {"method": "r²SCAN", "program": "dft", "energy_above_hull_meV_per_atom": 18, "magnetic_order": "none"}, "notes_on_the_results": {"notes": ["At Ag1, Ag2, Ag3 and Sn, a coarser mesh of k-points may change the gradient by up to a quarter, or by 0.04 × 10²¹ V/m² where it is small."]}, "run_times": {"this_property": ["r²SCAN single point with electric field gradients, 2 runs (9 atoms): 23 s (1,152 k-points) and 40 s (2,560 k-points) on 16 vCPUs (AMD EPYC)."]}}